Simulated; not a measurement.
{"step": "HI* → H* + I*", "covered_by": "Cl*, 8 in the cell, or 7.8 a nm²", "face": "Ir(111)", "about": "Part of a network of reactions for the thermal atomic layer deposition of Ir on itself. The slab was cut from the crystal at rev-vdW-DF2's lattice (a = 3.859 Å), and is 11.1 Å thick, with its lowest 67% of atoms held. In rev-vdW-DF2's tests of this slab with Cl, CO and an adatom, a finer k-mesh than the energies' moved an energy of adsorption by up to 0.02 eV (1.0%), a wider cell (where the site was the same) by 0.05 eV (2.3%), and more held layers by 0.06 eV (2.9%), where the percentages are of those energies' mean size.", "method": "Plane-wave PAW DFT in our DFT code. rev-vdW-DF2 made the structures and vibrations, from starts that learned potentials proposed, and r²SCAN+rVV10, optB88-vdW and RPBE are single points on those structures. optB88-vdW is close kin to rev-vdW-DF2, so their agreement shows little. RPBE has no dispersion, so it binds large fragments too weakly, to the slab and to each other. A star marks what is adsorbed. Energies are electronic, with no zero-point energy unless they say so. PET-MAD ran with D3 dispersion. The slab is Ir96, with its lowest 64 atoms held, in a cell of 1.03 nm² by 27.5 Å, with a dipole correction. Its k-mesh is 2×2 shifted for structures and 3×3 shifted for energies, which are extrapolated from a Gaussian smearing of 0.2 eV. Each energy had a search for lower electronic states. rev-vdW-DF2's also tested for a magnet, and the other methods have spin only where it found one. In a bond or a structure the slab's atoms are marked (s) and the layer's (l), and z is from the slab's highest atom under the layer alone. Atoms count as bonded within 1.22 times the sum of their covalent radii plus 0.1 Å, and hollows of different stacking aren't told apart. Wavenumbers are with the slab held still, so by the reduced mass the stretch of a bond to one of its atoms is too low, by up to about half where that atom is much the lighter. The layer is held still too, so the stretch of a heavy atom's bond to one of its light atoms can be several times too low. The layer's copies are spectators, and whatever the equation names is added to them. Every structure has that same count, which stay whole on the slab but are arranged anew, and its energy is taken against the layer alone, as its own search arranged it, which needn't be the lowest way. What is added can squeeze the spectators into the rest of a small cell, which can cost more than on a wide face at this coverage. Only a metal atom that is added, bare or in a complex, may bond to spectators, and not if one of its ligands is their like. Any other bond to one counts as another species, and so as another step. Whether such a layer would form, or last at a process's temperature, isn't tested here. Each reactant and product is at its lowest found, in a cell of its own with the whole layer.", "the_layer_alone_in_rev-vdW-DF2": {"copies_by_their_bonds": {"Cl to 1 Ir": 4, "Cl to 3 Ir": 4}}, "search": "The learned potential PET-MAD began 18 scans and 40 guesses with the bonds half made, tried tops in 32 further arrangements of the spectators, and refined the lowest. DFT tried 3 of its lowest paths, and a lower one may exist. Moves between sites, of the spectators too, are taken to be faster than the step.", "known_errors": ["Against 15 barriers of small molecules on Ru, Rh, Ir and NiAl, derived from measurements (three are those of functionals that match molecular beams, one of them RPBE), the mean absolute error was 0.41 eV (46% of the mean size) in rev-vdW-DF2, 0.50 (55%) in r²SCAN+rVV10, 0.35 (39%) in optB88-vdW and 0.16 (18%) in RPBE. On average rev-vdW-DF2 put the 7 from the gas 0.56 eV (77%) too low, the 5 splittings on the surface 0.29 eV (31%) too low and the 3 recombinations 0.28 eV (22%) too high. In rev-vdW-DF2, 29 differences between them of over 0.2 eV (0.87 on average) were 58% off, and 86% had the right sign. So rev-vdW-DF2 missed our pass mark (0.2 eV and 25%, with differences under 50% off and 85% right in sign). RPBE met it. Trends between faces are barely tested. No measured case had a halogen, a precursor or a large ligand, or was on Mo or a silicide.", "That check is of clean faces. Among spectators only two values were checked, water's binding among O on Ru and CO's barrier to burning among O on Rh (with 0.44 of a layer, against the measured 0.5), and the mean absolute error was 0.18 eV (20% of the mean size) in rev-vdW-DF2, 0.33 (37%) in r²SCAN+rVV10, 0.18 (21%) in optB88-vdW and 0.27 (30%) in RPBE. These are too few for a pass.", "A lower arrangement may exist. A fragment that is no step's reactant has seldom had such a start.", "Of 161 random states and tops on covered faces, a search twice as long from another seed found one lower by over 0.1 eV for 29 (18%), by 1.12 eV at most, and only a higher one for 25. It found one for 1 of the 2 that had none.", "In 14 random cases with no spin in the narrower cells, VASP's r²SCAN+rVV10 gave the saddles' heights over their two ends within 0.008 eV of this program's on average (1.0% of their mean size), and 0.04 eV at worst."], "outcome": "The top is a saddle that was converged on DFT's forces, with a negative curvature along its mode. DFT relaxations from its two sides gave the structures before and after it. Those could stop at 0.05 eV/Å, so either may be a shelf and no true minimum.", "top_above_the_reactants_eV": {"covered": {"rev-vdW-DF2": 0.23, "r²SCAN+rVV10": 0.31, "optB88-vdW": 0.24, "RPBE": 0.26, "range": "0.08 eV, 31% of their mean size (0.08 eV without RPBE)"}}, "top_above_the_free_molecule_eV": {"covered": {"rev-vdW-DF2": -0.14, "r²SCAN+rVV10": -0.2, "optB88-vdW": -0.19, "RPBE": 0.86, "range": "1.06 eV, 305% of their mean size (0.06 eV without RPBE)", "signs": "differ, but only by RPBE's"}}, "top_above_the_products_eV": {"covered": {"rev-vdW-DF2": 1.02, "r²SCAN+rVV10": 1.1, "optB88-vdW": 1.0, "RPBE": 0.96, "range": "0.14 eV, 14% of their mean size (0.10 eV without RPBE)"}}, "reaction_energy_eV": {"covered": {"rev-vdW-DF2": -0.79, "r²SCAN+rVV10": -0.79, "optB88-vdW": -0.76, "RPBE": -0.7, "range": "0.09 eV, 12% of their mean size (0.03 eV without RPBE)", "signs": "agree"}, "clean": {"rev-vdW-DF2": -1.79, "r²SCAN+rVV10": -2.01, "optB88-vdW": -1.71, "RPBE": -1.63}}, "rates": {"about": "By transition-state theory, at kT/h over the highest in free energy of the top and the two sides, with no tunnelling, diffusion or count of equivalent paths. Where two fragments meet, a constant is per site, and is to be multiplied by both coverages. The adsorbate's atoms vibrate harmonically on a rigid slab, with imaginary modes and those under 50 cm⁻¹ raised to that, which understates the entropy of what is loosely bound. They leave out the layer's own vibrations and the entropy of its arrangements.", "°C": [200, 300, 400], "forward": {"rev-vdW-DF2_zero_point_change_to_the_top_eV": -0.06, "rev-vdW-DF2_prefactor_over_the_top_at_300_°C_per_s": "6.0e+12", "log10_rate_constant_per_s": {"rev-vdW-DF2": [10.9, 11.3, 11.5], "r²SCAN+rVV10": [10.1, 10.6, 10.9], "optB88-vdW": [10.9, 11.2, 11.5], "RPBE": [10.6, 11.0, 11.3], "range": [0.8, 0.7, 0.6], "range_without_RPBE": [0.8, 0.7, 0.6]}}, "backward": {"rev-vdW-DF2_zero_point_change_to_the_top_eV": -0.09, "rev-vdW-DF2_prefactor_over_the_top_at_300_°C_per_s": "1.2e+13", "log10_rate_constant_per_s": {"rev-vdW-DF2": [3.1, 4.9, 6.2], "r²SCAN+rVV10": [2.2, 4.2, 5.5], "optB88-vdW": [3.3, 5.1, 6.3], "RPBE": [3.7, 5.4, 6.6], "range": [1.5, 1.2, 1.1], "range_without_RPBE": [1.1, 0.9, 0.8]}}, "from_the_gas": {"about": "Of an ideal gas that is trapped at every collision, and then either leaves or takes this step, on 15 sites a nm². It assumes a free way to where the path begins, which may be a ready hole in the layer, so the real chance may be orders of magnitude lower.", "collisions_per_site_and_s_at_10_Pa": [7100.0, 6500.0, 6000.0], "log10_chance_per_collision_if_the_way_in_is_free": {"rev-vdW-DF2": [-1.2, -1.4, -1.5], "r²SCAN+rVV10": [-0.7, -0.9, -1.0], "optB88-vdW": [-0.8, -1.0, -1.1], "RPBE": [-11.9, -10.2, -9.0], "range": [11.2, 9.3, 8.0], "range_without_RPBE": [0.5, 0.5, 0.5]}}}, "in_rev-vdW-DF2": {"apart": {"HI*": "I to 1 Ir", "H*": "H to 1 Ir", "I*": "I to 3 Ir"}, "along_the_path": {"before": {"eV_against_the_top_on_the_structures_mesh": -0.15, "parting_I1–H2_Å": 1.67, "bonded": "I to 1 Ir"}, "top": {"eV_against_the_top_on_the_structures_mesh": 0.0, "parting_I1–H2_Å": 1.74, "bonded": "I to 1 Ir"}, "after": {"eV_against_the_top_on_the_structures_mesh": -0.38, "parting_I1–H2_Å": 2.6, "bonded": "I to 1 Ir; H to 1 Ir"}}, "at_the_top": {"bonds_to_the_slab_Å": {"I1–Ir(s)": [2.7]}, "own_bonds_Å": {"I1–H2": 1.74}, "bader_charge_e": 0.27, "bader_charges_e": {"I1": 0.29, "H2": -0.02}, "work_function_eV": {"the_layer_alone": 6.01, "with_it": 5.64}, "wavenumbers_cm-1": "443i 64 74 118 461 1422", "to_the_nearest_spectators_Å": ["H2–Cl(l) 2.61", "I1–Cl(l) 3.15", "I1–Cl(l) 3.79"], "structure_Å": "I1 0.00 0.00 2.62; H2 -0.84 1.42 2.07; Ir(s) 0.30 -0.46 -0.02; Cl(l) -2.10 3.71 2.26; Cl(l) 1.59 -2.70 2.36; Cl(l) 3.67 0.69 1.99"}}, "notes": ["In RPBE the reactant lies above the free molecule at this structure, so barriers and rates from that state mean little there."], "doubts": ["The barrier to getting through the layer from the gas has no estimate here, and may be what limits this step.", "Some of these results are doubtful; see the notes after them."], "notes_on_the_results": {"doubts": ["In rev-vdW-DF2 2 of 4 starts of HI* on the clean face didn't stay as they were. The lowest of those became H* + I*, 1.78 eV below the given state, which may be short-lived."]}, "run_times": ["a search for a fragment's layers with the learned potential PET-MAD (112 atoms): 2,053 s on 16 vCPUs (AMD EPYC).", "anneals by molecular dynamics, and relaxations with a learned potential, and not DFT (104 atoms): 101 s on one shared H100.", "relaxations with a learned potential, and not DFT (104 atoms): 1 s on one shared H100.", "rev-vdW-DF2 relaxation of a slab in our DFT code, 5 runs (104 atoms): 65 to 154 s each on 16 vCPUs (AMD EPYC, Intel Xeon).", "rev-vdW-DF2 single point on a slab in our DFT code, with a search for lower electronic states, 3 runs (104 to 106 atoms): 75 to 614 s each on 16 vCPUs (AMD EPYC).", "a search for a fragment's poses with the learned potential PET-MAD (98 atoms): 182 s on 16 vCPUs (AMD EPYC).", "a search for a fragment's poses among spectators with the learned potential PET-MAD (106 atoms): 493 s on 16 vCPUs (AMD EPYC).", "a search for a step's saddles with the learned potential PET-MAD (106 atoms): 1,859 s on 16 vCPUs (AMD EPYC).", "rev-vdW-DF2 search for a saddle and its ends in our DFT code, with the learned potential PET-MAD choosing the steps (106 atoms): 2,117 s on 16 vCPUs (Intel Xeon).", "r²SCAN+rVV10 single point on a slab in our DFT code, with a search for lower electronic states, 2 runs (104 to 106 atoms): 242 to 1,247 s each on 16 vCPUs (AMD EPYC, Intel Xeon).", "optB88-vdW single point on a slab in our DFT code, with a search for lower electronic states, 2 runs (104 to 106 atoms): 56 to 94 s each on 16 vCPUs (AMD EPYC).", "RPBE single point on a slab in our DFT code, with a search for lower electronic states, 2 runs (104 to 106 atoms): 60 to 237 s each on 16 vCPUs (AMD EPYC, Intel Xeon).", "rev-vdW-DF2 force constants of an adsorbate by finite differences in our DFT code (106 atoms): 590 s on 16 vCPUs (Intel Xeon)."]}